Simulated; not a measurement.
{"formula": "Rb2K3NpS6", "space_group": "C2/m", "property": "orbital make-up of the electronic states", "method": {"name": "r²SCAN+rVV10, with Löwdin's projections of the states", "program": "our DFT code", "known_error": "In our tests on 61 crystals, our DFT code and VASP agreed within 0.05 eV on a centre and 1 point on a share nine times in ten, but another choice of orbitals often changes a share by 10 to 60% of itself, and typically moves a centre by 0.1 eV, or by 0.3 for an early metal's d and 0.7 for a metal's p."}, "notes": ["Our DFT code projects the states on free atoms' orbitals, made orthogonal by Löwdin's method, and our own script averages over energy, so counts and shares are approximate.", "A shell's centre is the mean energy of the middle 80% of its filled states, over all its element's atoms, and its marks are the means around their 10% and 90% points. Its count includes its share of the bonds, so a formally empty shell has one too.", "Energies are from the valence-band top, and states are counted down to −12 eV, or −17 for Rb 4p, K 3p, Np 6d and S 3p. A shell may have gaps between its marks, so its centre is a mean and needn't be a level. Weight in a distant band can pull a mark far out, and the centre too.", "In reality the 5f states of Np are much changed by spin–orbit coupling and by correlation, which are left out, so their figures are only a rough guide.", "The shares of the highest filled and the lowest empty state are means over any states that are degenerate with them. Those within 0.3 eV can differ, since a flatter band nearby can outweigh that state.", "The rest of the states lies in shells that aren't named, such as most elements' outer s, or in no orbital, as between the atoms. Most metals' empty p shells aren't projected on, so their neighbours' counts and shares take in part of that weight.", "The d shell of Np is wide enough to take in part of the neighbours' states, so its weight in the filled states can be too high.", "These states are calculated without spin–orbit coupling, which would split Rb 4p.", "The remaining notes are on the crystal's structure and ground state.", "With spin–orbit coupling a gap in r²SCAN+rVV10 is usually too narrow, so it needn't be nearer the real one than the gap without."], "caution": "The crystal's structure or ground state is in some doubt; see the notes after the results.", "values": {"filled_shells": {"Rb 4p": {"electrons_per_atom": 6.0, "centre_eV": -9.87, "lower_mark_eV": -10.5, "upper_mark_eV": -9.6}, "K 3p": {"electrons_per_atom": 6.0, "centre_eV": -13.11, "lower_mark_eV": -13.2, "upper_mark_eV": -12.9}, "Np 6d": {"electrons_per_atom": 3.0, "centre_eV": null, "lower_mark_eV": null, "upper_mark_eV": -2.1}, "Np 5f": {"electrons_per_atom": 3.9, "centre_eV": -1.17, "lower_mark_eV": -1.5, "upper_mark_eV": -1.0}, "S 3p": {"electrons_per_atom": 4.7, "centre_eV": -1.36, "lower_mark_eV": -2.4, "upper_mark_eV": -0.2}}, "shares_within_0.3_eV_of_the_valence_band_top_percent": {"S 3p": 97, "the rest": 3}, "shares_within_0.3_eV_of_the_conduction_band_bottom_percent": {"Np 5f": 100}, "shares_of_the_highest_filled_state_percent": {"S 3p": 98, "the rest": 2}, "shares_of_the_lowest_empty_state_percent": {"Np 5f": 100}}, "structure": {"cell": {"a": 7.861, "b": 13.361, "c": 7.354, "beta": 111.5}, "sites": [["Rb", "4g", 0, 0.1644, 0], ["K", "2c", 0, 0, 0.5], ["K", "4h", 0, 0.3242, 0.5], ["Np", "2b", 0, 0.5, 0], ["S", "4i", 0.3142, 0, 0.2104], ["S", "8j", 0.204, 0.3664, 0.215]], "relaxed_in": "r²SCAN+rVV10", "starting_structure": "a calculated one from the Alexandria database"}, "ground_state": {"method": "r²SCAN+rVV10", "program": "our DFT code", "energy_above_hull_meV_per_atom": 137, "magnetic_order": "none"}, "notes_on_the_results": {"notes": ["Part of Np 6d lies far down, among the s bands, which pull its lower mark down to −11.4 eV, and can pull its centre too, which comes out at −4.16 eV, so neither is given as a value.", "The highest energy at which Rb 4p holds most of the states is −9.52 eV, and the next band begins 6.85 eV above that. The highest energy at which K 3p holds most of the states is −12.97 eV, and the next band begins 1.15 eV above that.", "The remaining notes are on the crystal's structure and ground state.", "At its size, the gap in r²SCAN+rVV10 is typically 20 to 40% too narrow, by our tests, and can be under half the real one."]}, "run_times": {"this_property": ["Our DFT code, r²SCAN+rVV10 single point with density of states (12 atoms, 5×5×5 k-mesh, 648-point k-mesh for the density of states): 65 s on 16 vCPUs (Intel Xeon)."]}}